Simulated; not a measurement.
{"formula": "LaNi2Sn2", "space_group": "I4/mmm", "property": "Bader charges", "method": {"name": "r²SCAN, with Bader's analysis of the density", "program": "our DFT code", "known_error": "In our tests on over 100 crystals, our DFT code's and VASP's mean charges of an element differed by 0.01 e in the median, and by about 0.3 e at most, in perchlorates, where our DFT code's match a calculation with all the electrons."}, "notes": ["A Bader charge is not an oxidation state: in a salt it's usually smaller, and in an alloy it also counts how the atoms share the space.", "Our own script averages the atoms' charges, and gives any maximum of the density on a bond between two like atoms of a non-metal or metalloid to those atoms.", "Electrons between the atoms, as in an electride, count as an atom's unless the density has a maximum there.", "The values leave out spin–orbit coupling.", "The remaining notes are on the crystal's structure and ground state.", "A real form can lie above another if it is made at high pressure or temperature. DFT can also misrank two forms, as r²SCAN puts rutile above anatase, and hcp Co above bcc."], "caution": "The crystal's structure or ground state is in some doubt; see the notes after the results.", "values": {"mean_charges_e": {"La": 1.55, "Ni": -0.49, "Sn": -0.28}, "mean_basin_volumes_Å3": {"La": 23.1, "Ni": 16.4, "Sn": 24.0}}, "structure": {"cell": {"a": 4.467, "c": 10.431}, "sites": [["La", "2a", 0, 0, 0], ["Ni", "4d", 0, 0.5, 0.25], ["Sn", "4e", 0, 0, 0.3603]], "relaxed_in": "r²SCAN", "starting_structure": "a calculated one from the Materials Project"}, "ground_state": {"method": "r²SCAN", "program": "our DFT code", "energy_above_hull_meV_per_atom": 49, "magnetic_order": "none"}, "notes_on_the_results": {"notes": ["The remaining notes are on the crystal's structure and ground state.", "The crystal lies 49 meV per atom above another structure of this formula, one from OQMD in space group P2_1/m."]}, "run_times": {"this_property": ["Our DFT code, r²SCAN single point with Bader charges (5 atoms, 864 k-points): 15 s on 4 vCPUs (AMD EPYC)."]}}